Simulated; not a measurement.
{"material": "amorphous SiO₂/largely crystalline HfO₂ with an oxide layer of 50% Mo and 50% Pr", "family": "dipole layers between amorphous silica and largely crystalline hafnia", "design": {"dopant": "Pr", "codopant": "Mo", "share": 50}, "added_cations_1e14_per_cm2": {"Mo": 3.63, "Pr": 3.63}, "method": "Learned potentials made this structure. NEP89 quenched the two films, and PET-MAD relaxed them, and then, with every mass set to 25 u, melted the middle of the stack at 5000 K, held it at 3200 K for 4.5 ps, cooled it to 1400 K in 9 ps and then to 100 K, and relaxed it. r²SCAN in our DFT code at 500 eV (PAW, Γ point, dipole correction) then relaxed it for up to 12 steps, towards 0.12 eV/Å. Atoms tagged 0 stayed where the potentials put them, and those tagged 2 moved as one body. The undoped stacks' and crystalline oxides' values were calculated beforehand in our DFT code, with the same PAW files. A threshold shift is the vacuum step of a blank, which is the same stack with a layer of HfO₂, less this stack's. The learned potential is poor for open 4f shells, so it melted La in place of Pr, and only the DFT relaxation tells the two apart. There Pr is trivalent, with its 4f electrons held in the core, so their levels are left out of the gap.", "check_against_measurements": "This method missed its check: for six elements, differences between mean shifts were 0.32 V off, where 0.25 was allowed and predicting no change gives 0.44. That supports a large change's direction, and not its size. The other quantities are unchecked. No measured shift was compared for Mo. No measured shift was compared for Pr.", "limits": "There is no silicon channel, gate metal or fixed charge, and the layer was put at the interface by hand. The potentials have no explicit long-range electrostatics. PET-MAD's energies favour large dipoles more than r²SCAN's do, so it probably exaggerates differences between layers. The slab's free faces can set its gap. The melt's height is fixed by an assumed volume for each oxide, which the added thickness mostly repeats.", "note": "This is one small glass. Its step scatters from glass to glass by 0.6 to 1.2 V, depending on the layer, so only the mean of many is a prediction. A state's shares are as our DFT code divides it among the atoms, and another division would give other shares.", "caution": "Some of these results are doubtful; see the notes after them.", "zero_of_the_shifts": "The blank only adds HfO₂ to HfO₂, which should shift nothing, yet its vacuum step lies 0.26 ± 0.05 V from that of the stack with no layer, for an unknown cause. So the zero of these shifts is unsure by about that much, and those from the blank were mostly more negative than the measured ones.", "threshold_shift_of_all_cells_V": {"mean": -0.447, "standard_error": 0.077, "cells": 127, "mean_from_the_stack_with_no_layer": -0.185}, "r2SCAN": {"vacuum_step_hafnia_less_silica_eV": -0.43, "slab_gap_eV": 2.797, "highest_filled_state_shares": {"O": 0.95, "Si": 0.0, "Hf": 0.04, "Mo": 0.0, "Pr": 0.0}, "lowest_empty_state_shares": {"O": 0.41, "Si": 0.0, "Hf": 0.03, "Mo": 0.55, "Pr": 0.02}, "threshold_shift_V": -0.521, "largest_force_left_eV_per_angstrom": 0.083, "dopants": {"Mo": {"effective_coordination_number": 3.88, "oxygen_bond_angstrom": 1.766, "share_of_its_oxygens_on_Si": 0.0, "share_of_its_oxygens_on_Hf": 0.31}, "Pr": {"effective_coordination_number": 6.02, "oxygen_bond_angstrom": 2.443, "share_of_its_oxygens_on_Si": 0.14, "share_of_its_oxygens_on_Hf": 0.48}}, "Si_O_Si_bridges": 47, "oxygens_on_one_Si": 2, "O_O_bonds": 0}, "structure_from_the_learned_potentials": {"cell_angstrom": [10.5, 10.5, 30.0], "elements": "O O O O Si O O Si O O O Si O O Si O O Si O O O O O O O O O O Si O Si O Si O O Si O Si O O O O Si O Si O O Si O O Si Si Si O O Si O O O O O Si Si O Si Si O Si Si Si O O O O O O O O O O Hf Hf Hf Hf Hf O Hf O O Hf Hf O O O O O O O O Hf O O O Hf Hf O Hf O O Hf Hf O Hf O O Hf O O O O O O Hf O O Hf Hf Hf O O Hf Hf Hf O Hf O O O O O O O O O Mo O O O Pr O Mo O O Pr O O O O O O Mo Mo Pr O O O O Pr O O", "tags": "01000010101100001000110010110110011101110110101010101000111111100011011021212121222121112212122222112212122111122221211112211211211122221111122111111111111111111111111111", "positions_angstrom": [[1.927, 1.31, 7.61], [6.759, 10.079, 11.618], [3.949, 4.829, 5.839], [0.362, 1.265, 5.489], [1.901, 1.433, 5.977], [4.692, 8.739, 5.355], [6.711, 6.261, 12.308], [2.369, 4.428, 5.969], [1.048, 1.382, 12.081], [0.579, 6.617, 7.413], [0.597, 6.512, 11.708], [5.26, 5.631, 12.736], [9.398, 4.539, 7.19], [5.057, 4.369, 8.04], [8.849, 8.543, 6.035], [2.846, 0.21, 5.463], [1.239, 9.099, 11.907], [0.757, 1.27, 8.727], [10.086, 7.746, 5.313], [2.122, 8.178, 5.834], [9.492, 10.293, 11.936], [8.818, 5.146, 11.439], [7.41, 8.107, 5.402], [7.438, 3.297, 8.415], [5.358, 2.865, 10.094], [5.612, 6.641, 6.648], [4.919, 7.879, 9.479], [2.497, 7.613, 10.244], [5.364, 5.053, 6.609], [0.5, 3.874, 11.866], [4.576, 2.798, 11.492], [6.166, 9.104, 7.473], [8.04, 3.655, 6.938], [2.989, 3.097, 11.311], [0.109, 5.13, 9.521], [8.905, 8.407, 9.23], [9.86, 1.13, 7.922], [0.528, 10.455, 11.438], [4.716, 1.243, 11.958], [0.944, 2.578, 9.673], [2.357, 2.89, 5.415], [8.4, 9.907, 9.633], [7.542, 6.042, 10.939], [6.804, 4.389, 6.128], [1.45, 2.716, 11.198], [1.598, 4.3, 7.424], [4.299, 9.09, 11.687], [5.981, 8.136, 6.165], [8.172, 1.813, 11.267], [1.528, 5.65, 5.214], [5.217, 10.362, 11.236], [9.491, 1.085, 6.335], [6.131, 3.899, 9.15], [8.904, 10.156, 5.883], [3.611, 9.394, 7.661], [0.962, 7.053, 5.896], [4.23, 6.393, 11.718], [10.414, 8.139, 9.778], [8.008, 7.333, 10.088], [0.831, 0.094, 9.84], [6.589, 5.183, 9.987], [8.146, 0.225, 11.052], [4.005, 7.722, 10.823], [8.875, 8.168, 7.609], [4.966, 9.235, 8.552], [0.256, 5.11, 7.928], [4.969, 5.781, 14.292], [10.393, 5.203, 11.112], [3.306, 9.262, 6.061], [1.047, 7.835, 10.893], [5.098, 10.472, 9.598], [8.444, 2.309, 6.115], [2.555, 6.591, 24.724], [2.609, 5.466, 21.047], [2.551, 1.342, 24.727], [2.464, 3.568, 17.141], [6.053, 9.031, 24.782], [9.512, 2.763, 20.865], [4.3, 1.381, 22.772], [7.85, 2.886, 18.917], [9.554, 5.22, 23.252], [4.303, 2.635, 24.356], [0.804, 7.883, 24.354], [2.48, 4.071, 19.348], [7.802, 7.884, 24.354], [7.683, 0.493, 14.117], [4.276, 6.877, 20.588], [9.649, 7.866, 20.232], [7.802, 1.384, 22.772], [0.804, 2.633, 24.355], [0.718, 1.468, 20.633], [2.554, 9.032, 24.786], [1.729, 7.778, 14.835], [0.805, 4.105, 22.966], [0.799, 1.383, 22.77], [2.554, 3.783, 24.784], [9.552, 6.588, 24.724], [7.8, 6.634, 22.769], [0.805, 5.457, 19.157], [0.801, 6.764, 20.676], [6.052, 6.59, 24.724], [9.554, 3.779, 24.777], [2.408, 8.01, 20.45], [2.556, 10.47, 23.257], [7.787, 6.878, 20.592], [6.053, 1.342, 24.727], [6.053, 5.22, 23.253], [4.292, 3.065, 19.135], [7.803, 5.404, 19.252], [9.592, 4.198, 19.449], [4.298, 1.664, 20.67], [7.803, 9.357, 22.966], [6.053, 10.47, 23.257], [9.554, 9.028, 24.778], [6.054, 3.782, 24.781], [7.856, 1.513, 20.644], [4.301, 6.632, 22.767], [7.315, 8.004, 18.813], [6.045, 0.249, 21.184], [6.016, 5.495, 21.098], [8.573, 1.05, 16.706], [4.303, 4.105, 22.967], [4.303, 7.882, 24.354], [9.508, 0.272, 21.148], [4.404, 0.278, 19.169], [7.804, 2.635, 24.355], [6.021, 9.482, 19.598], [7.712, 3.124, 16.837], [4.303, 9.355, 22.968], [6.03, 8.019, 21.004], [2.67, 9.648, 19.18], [6.02, 4.208, 19.463], [9.555, 10.47, 23.254], [0.807, 9.356, 22.968], [2.554, 5.22, 23.254], [7.803, 4.106, 22.965], [4.458, 8.259, 18.925], [6.161, 4.335, 17.254], [6.119, 2.731, 20.852], [9.569, 5.471, 21.129], [0.797, 10.487, 19.23], [9.554, 1.338, 24.727], [0.802, 6.631, 22.77], [4.162, 8.64, 16.036], [7.189, 0.4, 15.781], [7.63, 0.149, 19.132], [2.488, 2.724, 20.847], [3.115, 2.15, 14.978], [5.768, 7.077, 17.073], [6.882, 9.27, 16.355], [9.286, 5.903, 16.041], [0.354, 2.034, 15.492], [4.443, 5.586, 19.067], [9.452, 9.309, 18.408], [9.317, 4.399, 17.213], [7.922, 3.356, 14.902], [10.111, 5.487, 14.602], [3.411, 6.113, 16.551], [2.604, 0.214, 21.054], [1.782, 8.427, 17.708], [2.662, 7.738, 16.246], [1.928, 2.026, 16.284], [4.443, 4.02, 15.644], [2.314, 0.609, 17.224], [0.739, 2.896, 19.061], [5.137, 3.961, 12.5], [6.032, 1.713, 16.208], [9.147, 2.453, 13.327], [7.61, 6.308, 15.711], [9.935, 7.331, 16.821]]}, "structure_after_r2SCAN": {"cell_angstrom": [10.5, 10.5, 30.0], "elements": "O O O O Si O O Si O O O Si O O Si O O Si O O O O O O O O O O Si O Si O Si O O Si O Si O O O O Si O Si O O Si O O Si Si Si O O Si O O O O O Si Si O Si Si O Si Si Si O O O O O O O O O O Hf Hf Hf Hf Hf O Hf O O Hf Hf O O O O O O O O Hf O O O Hf Hf O Hf O O Hf Hf O Hf O O Hf O O O O O O Hf O O Hf Hf Hf O O Hf Hf Hf O Hf O O O O O O O O O Mo O O O Pr O Mo O O Pr O O O O O O Mo Mo Pr O O O O Pr O O", "tags": "01000010101100001000110010110110011101110110101010101000111111100011011021212121222121112212122222112212122111122221211112211211211122221111122111111111111111111111111111", "positions_angstrom": [[1.927, 1.31, 7.61], [6.74, 10.02, 11.534], [3.949, 4.829, 5.839], [0.362, 1.265, 5.489], [1.901, 1.433, 5.977], [4.692, 8.739, 5.355], [6.696, 6.241, 12.3], [2.369, 4.428, 5.969], [1.036, 1.384, 12.044], [0.579, 6.617, 7.413], [0.591, 6.526, 11.684], [5.221, 5.659, 12.704], [9.398, 4.539, 7.19], [5.057, 4.369, 8.04], [8.849, 8.543, 6.035], [2.846, 0.21, 5.463], [1.179, 9.12, 11.894], [0.757, 1.27, 8.727], [10.086, 7.746, 5.313], [2.122, 8.178, 5.834], [9.432, 10.359, 11.85], [8.81, 5.1, 11.425], [7.41, 8.107, 5.402], [7.438, 3.297, 8.415], [5.35, 2.881, 10.108], [5.612, 6.641, 6.648], [4.918, 7.878, 9.461], [2.476, 7.647, 10.223], [5.364, 5.053, 6.609], [0.497, 3.887, 11.845], [4.555, 2.799, 11.497], [6.166, 9.104, 7.473], [8.04, 3.655, 6.938], [2.975, 3.087, 11.266], [0.097, 5.139, 9.514], [8.898, 8.383, 9.221], [9.86, 1.13, 7.922], [0.484, 10.478, 11.414], [4.728, 1.245, 11.956], [0.913, 2.585, 9.664], [2.357, 2.89, 5.415], [8.363, 9.871, 9.555], [7.533, 6.025, 10.941], [6.804, 4.389, 6.128], [1.435, 2.712, 11.19], [1.598, 4.3, 7.424], [4.275, 9.089, 11.668], [5.981, 8.136, 6.165], [8.051, 1.806, 10.992], [1.528, 5.65, 5.214], [5.198, 10.36, 11.219], [9.491, 1.085, 6.335], [6.129, 3.89, 9.149], [8.904, 10.156, 5.883], [3.611, 9.394, 7.661], [0.962, 7.053, 5.896], [4.226, 6.373, 11.622], [10.409, 8.139, 9.755], [8.026, 7.3, 10.09], [0.835, 0.086, 9.818], [6.591, 5.175, 9.979], [8.091, 0.218, 10.941], [3.987, 7.732, 10.792], [8.875, 8.168, 7.609], [4.966, 9.235, 8.552], [0.256, 5.11, 7.928], [4.812, 5.929, 14.213], [10.392, 5.217, 11.103], [3.306, 9.262, 6.061], [1.03, 7.86, 10.882], [5.06, 10.484, 9.582], [8.444, 2.309, 6.115], [2.146, 6.838, 24.203], [2.22, 5.698, 20.504], [2.142, 1.588, 24.206], [1.955, 3.636, 16.617], [5.644, 9.278, 24.261], [9.092, 3.003, 20.392], [3.891, 1.628, 22.251], [7.452, 3.145, 18.445], [9.145, 5.466, 22.731], [3.894, 2.881, 23.835], [0.395, 8.13, 23.833], [2.032, 4.294, 18.853], [7.393, 8.13, 23.833], [7.346, 0.799, 13.74], [3.891, 7.129, 20.076], [9.255, 8.116, 19.739], [7.393, 1.63, 22.25], [0.394, 2.88, 23.834], [0.305, 1.707, 20.124], [2.145, 9.278, 24.265], [1.253, 7.952, 14.456], [0.396, 4.352, 22.445], [0.39, 1.629, 22.249], [2.145, 4.029, 24.263], [9.143, 6.834, 24.203], [7.392, 6.88, 22.248], [0.401, 5.705, 18.644], [0.406, 7.01, 20.163], [5.642, 6.837, 24.203], [9.144, 4.026, 24.256], [2.015, 8.255, 19.991], [2.147, 10.716, 22.736], [7.385, 7.145, 20.083], [5.644, 1.588, 24.206], [5.644, 5.467, 22.732], [3.876, 3.354, 18.588], [7.412, 5.662, 18.77], [9.184, 4.447, 18.988], [3.892, 1.915, 20.143], [7.394, 9.603, 22.445], [5.644, 10.717, 22.735], [9.145, 9.274, 24.256], [5.645, 4.028, 24.26], [7.438, 1.762, 20.132], [3.892, 6.878, 22.246], [6.907, 8.244, 18.31], [5.62, 0.494, 20.649], [5.614, 5.75, 20.599], [8.168, 1.338, 16.29], [3.894, 4.351, 22.446], [3.894, 8.129, 23.833], [9.098, 0.497, 20.593], [3.966, 0.543, 18.631], [7.395, 2.881, 23.834], [5.604, 9.728, 19.062], [7.368, 3.423, 16.37], [3.894, 9.601, 22.446], [5.625, 8.285, 20.493], [2.267, 9.866, 18.716], [5.638, 4.472, 18.977], [9.146, 10.716, 22.733], [0.398, 9.603, 22.447], [2.145, 5.466, 22.733], [7.394, 4.353, 22.444], [4.038, 8.514, 18.423], [5.82, 4.629, 16.791], [5.693, 2.977, 20.34], [9.181, 5.729, 20.623], [0.435, 10.778, 18.677], [9.145, 1.584, 24.206], [0.393, 6.877, 22.249], [3.74, 8.735, 15.532], [6.773, 0.699, 15.374], [7.205, 0.407, 18.612], [2.089, 2.963, 20.337], [2.742, 2.372, 14.39], [5.358, 7.258, 16.568], [6.379, 9.582, 15.929], [8.939, 6.216, 15.647], [-0.077, 2.175, 14.81], [4.154, 5.897, 18.525], [9.04, 9.573, 17.968], [8.96, 4.679, 16.78], [7.621, 3.708, 14.475], [9.803, 5.855, 14.22], [2.908, 6.22, 16.141], [2.196, 0.455, 20.549], [1.388, 8.598, 17.294], [2.231, 7.875, 15.834], [1.502, 2.163, 15.63], [4.02, 4.128, 15.415], [1.86, 0.712, 16.495], [0.313, 3.15, 18.598], [5.063, 3.982, 12.519], [5.631, 2.062, 15.739], [8.891, 2.684, 13.002], [7.29, 6.658, 15.283], [9.54, 7.645, 16.469]]}, "notes_on_the_results": {"known_limit": "Where our DFT code holds a lanthanide's 4f shell in the core, it uses pslibrary's PAW files with an added f projector. That projector was set by agreement with VASP, so a repeat in VASP isn't wholly independent. "}, "run_times": ["melt and quench of 2 cells with the learned potential PET-MAD, 64 runs (170 atoms): 4,188 to 8,327 s each on 4 vCPUs (AMD EPYC).", "r²SCAN relaxation in our DFT code, 128 runs (170 atoms): 178 to 1,289 s each on 16 vCPUs (AMD EPYC, Intel Xeon).", "HSE06 single point in our DFT code, 4 runs (170 atoms): 519 to 1,327 s each on 16 vCPUs (AMD EPYC, Intel Xeon)."]}